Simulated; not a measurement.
{"formula": "VNi3", "space_group": "I4/mmm", "property": "relaxed structure and ground state", "method": {"name": "AM05", "program": "VASP 6.6.1", "in_general": "The crystal is relaxed with density functional theory in VASP, a plane-wave PAW code, using AM05, a GGA functional, with spin. DFT starts from a learned potential's guess (PET-MAD or PET-OMat) where that lies near the starting structure, and from the starting structure too where the guess goes far. A few collinear magnetic orders are tried wherever a moment survives, and the relaxation keeps the starting symmetry unless such an order lowers it. All this is at 0 K, for perfectly ordered crystals, without zero-point energy, spin–orbit coupling, a Hubbard U or long-range dispersion forces. VASP gives the energies, forces and stresses, and our own optimiser moves the atoms and the cell, with the stress corrected for the finite cutoff."}, "values": {"volume_Å3_per_atom": 10.74, "density_g_per_cm3": 8.78, "formation_energy_eV_per_atom": -0.269, "band_gap_eV": 0.0, "magnetic_order": "none"}, "structure": {"cell": {"a": 3.477, "c": 7.103}, "sites": [["V", "2a", 0, 0, 0], ["Ni", "2b", 0, 0, 0.5], ["Ni", "4d", 0, 0.5, 0.25]], "relaxed_in": "AM05", "starting_structure": "a measured one from the Crystallography Open Database", "before_relaxation": {"space_group": "I4/mmm", "cell": {"a": 3.54, "c": 7.22}, "sites": [["V", "2a", 0, 0, 0], ["Ni", "2b", 0, 0, 0.5], ["Ni", "4d", 0, 0.5, 0.25]]}}, "measured": ["Measured at an unlisted temperature: a = 3.540 Å and c = 7.220 Å (High Temp. Alloys: Theory Des., Conf. Proc., page 115, 1984; COD 1537762). The relaxed volume is 5.1% smaller."], "notes_on_the_results": {"notes": ["Relaxed VNi₃: space group I4/mmm, 4 atoms in the primitive cell, 10.74 Å³ per atom, 8.78 g/cm³", "Neighbours: V has 12 Ni (4 at 2.46 and 8 at 2.49 Å) [cuboctahedron]. Ni1 has 4 V at 2.46 Å and 8 Ni at 2.49 Å [cuboctahedron]. Ni2 has 8 Ni (4 at 2.46 and 4 at 2.49 Å) and 4 V at 2.49 Å [cuboctahedron]. The shortest V–V distance is 3.48 Å.", "Formation energy: −0.269 eV per atom, from bcc V (space group Im-3m) and ferromagnetic fcc Ni (space group Fm-3m).", "Magnetism: no moments. No lower state came from starting with parallel spins.", "Band gap (AM05): none, so it is a metal. The density of states at the Fermi level, averaged over about 0.1 eV, is 0.59 per eV per atom."]}, "run_times": {"this_calculation": ["VASP, AM05 single point, 3 runs (4 atoms, light settings): from 16 s (600 k-points) to 46 s (600 k-points, spin-polarised) on 16 vCPUs (AMD EPYC), summing to 80 s.", "The learned potential PET-OMat, finite-difference Hessian to precondition DFT's relaxation, 2 runs (4 atoms): 8 s each on 4 vCPUs (AMD EPYC).", "VASP, AM05 relaxation, 2 runs (4 atoms): 1.8 min (432 k-points, 5 steps) and 3.5 min (15×15×15 k-mesh, 4 steps) on 16 vCPUs (AMD EPYC).", "VASP, AM05 single point with band energies (4 atoms, 1,024 k-points, bands at 307 k-points): 69 s on 16 vCPUs (AMD EPYC).", "Together these used 2.1 vCPU-hours."]}}